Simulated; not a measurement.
{"formula": "SrInBr2Cl", "space_group": "P2_1/m", "property": "refractive index and optical absorption", "method": {"name": "r²SCAN+rVV10 by independent particles, moved to HSE06's gap, without excitons, local fields, phonons or spin–orbit coupling", "program": "dft", "known_error": "In our tests on 54 crystals with direct gaps over 1.2 eV, it missed the refractive index measured below the gap by 3% on average, while Abbe numbers were about a quarter too high, and absorption near the edge was often only half the measured."}, "notes": ["The onsets share the error of HSE06's gap. In our tests on 31 oxides and halides of Zn, Cd, Ga, In, Ge, Sn or Sb, HSE06's gap was nearly always narrower than the measured one, by 0.55 eV on average.", "Coordinates of k are in the reciprocal axes of the conventional cell.", "The remaining notes are on the crystal's structure and ground state.", "The gap of a halide in r²SCAN+rVV10 is typically 25 to 35% too narrow, by our tests."], "values": {"refractive_index_at_long_wavelengths": 1.97, "electronic_permittivity": 3.87, "refractive_index_at_589_nm": 2.05, "refractive_index_at_589_nm_by_polarisation": {"at 17° from c": 2.03, "along b": 2.04, "at 14° from a": 2.07}, "birefringence_at_long_wavelengths": 0.032, "birefringence_at_589_nm": 0.044, "abbe_number": 16, "onset_of_direct_absorption_at_1_per_μm_eV": 3.68, "onset_above_band_gap_eV": 0.14, "onset_of_direct_absorption_at_10_per_μm_eV": 4.04, "direct_absorption_at_589_nm_per_μm": 0, "efficiency_of_an_ideal_solar_cell_0.5_μm_thick_by_direct_absorption_percent": 0.6}, "structure": {"cell": {"a": 7.595, "b": 4.68, "c": 9.299, "beta": 87.72}, "sites": [["Sr", "2e", 0.2524, 0.25, 0.4279], ["In", "2e", 0.7812, 0.25, 0.0688], ["Br", "2e", 0.3615, 0.25, 0.1078], ["Br", "2e", 0.9795, 0.25, 0.6859], ["Cl", "2e", 0.6397, 0.25, 0.4088]], "relaxed_in": "r²SCAN+rVV10", "starting_structure": "a calculated one from the Alexandria database"}, "ground_state": {"method": "r²SCAN+rVV10", "program": "dft", "energy_above_hull_meV_per_atom": 66, "magnetic_order": "none"}, "notes_on_the_results": {"notes": ["Every transition is moved up by 0.47 eV, which makes the least direct gap 3.67 eV, as in HSE06. The band gap in HSE06 is 3.54 eV, and without phonons nothing is absorbed between the two.", "The transition across r²SCAN+rVV10's least direct gap, at the zone-boundary point k = (0.5, 0, 0), is forbidden or nearly so: its Kane energy 2|p|²/m is under 0.01 eV. The first transition at that point whose mean Kane energy is 1 eV or more lies 1.12 eV higher.", "Some polarisation reaches 1 per μm at 3.67 eV, and at 4.13 eV all of them do, a spread of 0.47 eV. The first polarisation lies nearly perpendicular to the bc plane and the last at 15° from c, 81° apart.", "Up to 11 eV, the mean ε₂, smoothed by 0.1 eV, has peaks of 5.5 at 5.5 eV and 3.8 at 9.1 eV."]}, "run_times": {"this_property": ["HSE06 single point with band energies (10 atoms, 18 k-points, bands at 7 k-points): 19 s on 16 vCPUs (Intel Xeon).", "r²SCAN+rVV10 single point with independent-particle optics (10 atoms, 48 k-points, 12-point k-mesh for the optics, 112 bands, k·p interpolation between the k-points): 89 s on 4 vCPUs (Intel Xeon).", "r²SCAN+rVV10 single point with independent-particle optics (10 atoms, 48 k-points, 1 k-point for the optics, 34 empty bands): 43 s on 4 vCPUs (Intel Xeon).", "Together these used 14 vCPU-minutes."]}}